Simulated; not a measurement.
{"formula": "TaO(PO4)", "space_group": "P4/n", "property": "lattice thermal conductivity", "of": {"temperature_K": 300}, "method": {"name": "the phonons' Boltzmann equation with three-phonon, four-phonon and isotope scattering, and wave-like tunnelling between branches, on forces from r²SCAN", "program": "The DFT code, phono3py 4.13 and FourPhonon 1.3, with our own scripts for the force constants", "known_error": "In our test of r²SCAN near 300 K on 44 crystals that are bonded in three dimensions, it lay typically 13% above single crystals' measured values and 50% above polycrystals', and one in ten was off by a factor of 2."}, "notes": ["The crystal is taken as perfectly ordered, and any mixing of its elements on one kind of site, as in a solid solution, would usually lower the conductivity, and greatly if their masses differ widely.", "The conductivity is a mean over directions, for the perfect lattice as it is at 0 K, whether or not that survives to this temperature.", "The force constants were fitted to the forces in 100 randomly displaced supercells, with Born charges found by perturbation theory with r²SCAN.", "The strongest bonds set the cubic forces' share, which says little of a loosely held atom.", "The carriers' medians are weighted by the heat that each mode carries, and that of the free path needn't be the product of the other two. These medians follow whichever modes still carry the heat, so more scattering can raise them.", "Branches are counted from the lowest at each wavevector.", "The phonons' mesh has 539 wavevectors, and a listed mode's share of the heat is that of all its equivalent wavevectors together. The modes nearest Γ also stand for the longer waves that the mesh misses, so their shares, and those of the lowest frequencies, depend on the mesh.", "Tunnelling between branches is in the conductivity, and is left out of the shares of the heat and of the medians.", "The grains' walls are taken to scatter every phonon. The values by axis within one grain have the bulk crystal's tunnelling.", "An element's sites are numbered in the order in which the structure lists them.", "Wavevectors q are in the reciprocal axes of the conventional cell.", "The values leave out spin–orbit coupling.", "The remaining notes are on the crystal's structure and ground state.", "In a wide-gap oxide of Ti, V, Nb, Ta, Mo or W, the gap in r²SCAN is typically 0 to 15% below the measured edge of absorption, by our tests."], "caution": "The crystal's structure or ground state is in some doubt; see the notes after the results.", "structure": {"origin_choice": 2, "cell": {"a": 6.447, "c": 3.998}, "sites": [["Ta", "2c", 0.25, 0.25, 0.2677], ["P", "2a", 0.25, 0.75, 0], ["O", "2c", 0.25, 0.25, 0.7206], ["O", "8g", 0.0557, 0.738, 0.7821]], "relaxed_in": "r²SCAN", "starting_structure": "a calculated one from the Materials Project"}, "values": {"conductivity_W_per_m_K": 11, "conductivity_by_axis_W_per_m_K": {"a": 12, "b": 12, "c": 8.9}, "isotopically_pure_conductivity_W_per_m_K": 11, "conductivity_in_100_nm_grains_W_per_m_K": 7.5, "conductivity_by_axis_within_one_100_nm_grain_W_per_m_K": {"a": 8.0, "b": 8.0, "c": 6.5}, "frequency_below_which_heat_is_carried_in_100_nm_grains_cm-1": {"50%": 107, "90%": 395}, "percent_of_heat_by_the_lowest_three_branches_in_100_nm_grains": 48, "lattice_thermal_diffusivity_mm2_per_s": 4.9, "isochoric_heat_capacity_MJ_per_m3_K": 2.29, "heat_carriers": {"median_free_path_nm": 32, "median_speed_km_per_s": 3.1, "median_lifetime_ps": 11, "percent_of_heat_capacity_that_carries_half_the_heat": 2.4}, "frequency_below_which_heat_is_carried_cm-1": {"50%": 86, "90%": 255}, "percent_of_heat_by_frequency_cm-1": {"0 to 50": 23, "50 to 100": 38, "100 to 150": 20, "150 to 200": 6, "200 to 250": 2, "250 to 300": 2, "300 to 350": 1, "350 to 400": 1, "400 to 450": 2, "450 to 500": 0, "over 500": 5}, "percent_of_heat_by_branch": {"1": 27, "2": 30, "3": 5, "4": 7, "5": 6, "6": 6, "7 to 42": 19}, "modes_that_carry_the_most_heat": [{"branch": 1, "at": "q = (1/7, 0, 0)", "equivalent_wavevectors": 4, "frequency_cm-1": 24, "speed_km_per_s": 3.3, "lifetime_ps": 140, "percent_of_heat": 4.5}, {"branch": 2, "at": "q = (1/7, 0, 0)", "equivalent_wavevectors": 4, "frequency_cm-1": 25, "speed_km_per_s": 3.2, "lifetime_ps": 130, "percent_of_heat": 4.0}, {"branch": 1, "at": "q = (1/7, 0, 1/11)", "equivalent_wavevectors": 8, "frequency_cm-1": 34, "speed_km_per_s": 3.0, "lifetime_ps": 69, "percent_of_heat": 3.4}, {"branch": 2, "at": "q = (1/7, 1/7, 1/11)", "equivalent_wavevectors": 8, "frequency_cm-1": 57, "speed_km_per_s": 4.3, "lifetime_ps": 38, "percent_of_heat": 3.3}, {"branch": 2, "at": "q = (1/7, 1/7, 0)", "equivalent_wavevectors": 4, "frequency_cm-1": 53, "speed_km_per_s": 4.7, "lifetime_ps": 43, "percent_of_heat": 2.5}, {"branch": 1, "at": "q = (1/7, 1/7, 0)", "equivalent_wavevectors": 4, "frequency_cm-1": 34, "speed_km_per_s": 3.3, "lifetime_ps": 71, "percent_of_heat": 2.0}, {"branch": 1, "at": "q = (0, 0, 1/11)", "equivalent_wavevectors": 2, "frequency_cm-1": 22, "speed_km_per_s": 2.8, "lifetime_ps": 140, "percent_of_heat": 1.8}, {"branch": 2, "at": "q = (0, 0, 1/11)", "equivalent_wavevectors": 2, "frequency_cm-1": 22, "speed_km_per_s": 2.8, "lifetime_ps": 140, "percent_of_heat": 1.8}], "heat_capacity_weighted_anharmonic_linewidth_percent_of_frequency": 1.3, "cubic_forces_at_classical_thermal_displacements_percent_of_harmonic": 12, "four_phonon_percent_of_heat_carrying_phonons_scattering": 12, "tunnelling_percent_of_conductivity": 2}, "ground_state": {"method": "r²SCAN", "program": "dft", "energy_above_hull_meV_per_atom": 20, "magnetic_order": "none"}, "notes_on_the_results": {"notes": ["The conductivity would be 18% higher without four-phonon scattering, and 2% lower in the relaxation-time approximation.", "Our own correction for the longest sound waves, which phono3py's mesh samples poorly, gives 10% of the conductivity.", "By the fitted force constants, the lowest optical mode at Γ is 48 cm⁻¹, moving the atoms mostly perpendicular to c, with 99% of its kinetic energy on O (98% on O2); and the lowest mode of the waves that double the cell, at Z, is 57 cm⁻¹, moving the atoms mostly perpendicular to c, with 54% of its kinetic energy on Ta, 32% on O (29% on O2) and 14% on P.", "A separate calculation of its harmonic spectrum, by frozen waves, found no imaginary mode at its own wavevectors.", "The remaining notes are on the crystal's structure and ground state.", "The crystal lies 20 meV per atom above another structure of this formula, one from the Materials Project in space group Pnma."]}, "run_times": {"this_property": ["Drawing of randomly displaced supercells: 4 s on 4 vCPUs (AMD EPYC).", "r²SCAN single point, 54 runs: from 16 s (42 atoms, 2×2×2 k-mesh) to 31 s (70 atoms, 4 k-points) on 4 vCPUs (AMD EPYC), summing to 21 min.", "r²SCAN single point, 50 runs: from 8 s (56 atoms, 2×2×2 k-mesh) to 17 s (70 atoms, 10 k-points) on 16 vCPUs (AMD EPYC), summing to 10 min.", "r²SCAN DFPT permittivity and Born charges with their ground state (14 atoms, 54 k-points, further k-points of its own for the field's response): 13 s on 16 vCPUs (AMD EPYC).", "phono3py and FourPhonon, phonon Boltzmann transport with three-phonon scattering and randomly sampled four-phonon processes, after a fit of force constants to given forces (14 atoms, 539 three-phonon q-points): 4.1 min on 16 vCPUs (Intel Xeon).", "Together these used 5.2 vCPU-hours."]}}